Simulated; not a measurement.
{"formula": "Ba6S5", "space_group": "C2/m", "property": "orbital make-up of the electronic states", "method": {"name": "r²SCAN+rVV10, with Löwdin's projections of the states", "program": "our DFT code", "known_error": "In our tests on 61 crystals, our DFT code and VASP agreed within 0.05 eV on a centre and 1 point on a share nine times in ten, but another choice of orbitals often changes a share by 10 to 60% of itself, and typically moves a centre by 0.1 eV, or by 0.3 for an early metal's d and 0.7 for a metal's p."}, "notes": ["Our DFT code projects the states on free atoms' orbitals, made orthogonal by Löwdin's method, and our own script averages over energy, so counts and shares are approximate.", "A shell's centre is the mean energy of the middle 80% of its filled states, over all its element's atoms, and its marks are the means around their 10% and 90% points. Its count includes its share of the bonds, so a formally empty shell has one too.", "Energies are from the Fermi level, and states are counted down to −17 eV. A shell may have gaps between its marks, so its centre is a mean and needn't be a level. Weight in a distant band can pull a mark far out, and the centre too.", "Densities of states are of both spins, and are converged to about 5%, except beside narrow peaks and in dips. Those at the Fermi level are averaged over about 0.1 eV, so beside a steep edge they take in its tail.", "The rest of the states lies in shells that aren't named, such as most elements' outer s, or in no orbital, as between the atoms. Most metals' empty p shells aren't projected on, so their neighbours' counts and shares take in part of that weight.", "The empty d shell of Ba is projected on for the shares, and not for the counts.", "The d shell of Ba is wide enough to take in part of the neighbours' states, so its weight at the Fermi level can be too high.", "These states are calculated without spin–orbit coupling, which would split Ba 5p."], "caution": "The crystal's structure or ground state is in some doubt; see the notes after the results.", "values": {"filled_shells": {"Ba 5p": {"electrons_per_atom": 6.0, "centre_eV": -14.52, "lower_mark_eV": -15.2, "upper_mark_eV": -13.5}, "S 3p": {"electrons_per_atom": 5.5, "centre_eV": -3.76, "lower_mark_eV": -4.4, "upper_mark_eV": -3.3}}, "states_at_the_fermi_level_per_eV_per_atom": 0.37, "mean_states_per_eV_per_atom_in_ranges_from_the_fermi_level": {"−1.5 to 0 eV": 0.12, "−0.3 to 0 eV": 0.26, "0 to 0.3 eV": 0.6, "0 to 1.5 eV": 0.62}, "shares_at_the_fermi_level_percent": {"Ba 5d": 84, "S 3p": 2, "the rest": 13}, "states_at_the_fermi_level_per_eV_per_atom_of_its_element": {"Ba 5d": 0.58, "S 3p": 0.02}}, "structure": {"cell": {"a": 7.805, "b": 13.518, "c": 7.802, "beta": 109.51}, "sites": [["Ba", "4i", 0.2431, 0, 0.756], ["Ba", "8j", 0.244, 0.1712, 0.2459], ["S", "2a", 0, 0, 0], ["S", "4g", 0, 0.334, 0], ["S", "4h", 0, 0.1666, 0.5]], "relaxed_in": "r²SCAN+rVV10", "starting_structure": "a calculated one from the Alexandria database"}, "ground_state": {"method": "r²SCAN+rVV10", "program": "our DFT code", "energy_above_hull_meV_per_atom": 29, "magnetic_order": "ferromagnetic", "kind_of_order_is_decided_in_this_method": false}, "notes_on_the_results": {"notes": ["Within 1.5 eV of the Fermi level the density of states, per eV and atom and averaged over about 0.1 eV, is highest (0.77) at +1.20 eV. Unaveraged, it is under 0.002, as in a gap or a very light band, from about −0.93 to −0.43 eV.", "The remaining notes are on the crystal's structure and ground state.", "The magnetic order is undecided, since a rougher run with opposed spins, which are slight within the atomic spheres, ended near or below parallel spins and wasn't followed up. DFT often gives a metal weak moments that the real one lacks, so this one's may not be real."]}, "run_times": {"this_property": ["Our DFT code, r²SCAN+rVV10 single point with density of states, 2 runs (11 atoms, 180 k-points, 900-point k-mesh for the density of states, spin-polarised): 2.1 to 2.9 min each on 16 vCPUs (AMD EPYC).", "Of these, the runs added for the analysis of the shells (methods run: r²SCAN+rVV10) used 46 vCPU-minutes.", "Of these, the runs added for the analysis of the Fermi level (methods run: r²SCAN+rVV10) used 34 vCPU-minutes.", "A calculation may also rest on runs that weren't added for it."]}}